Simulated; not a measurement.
{"formula": "V4GaSnN2", "space_group": "P-6m2", "property": "electric field gradients and quadrupole couplings", "method": {"name": "r²SCAN", "program": "dft", "known_error": "In our tests on 74 crystals, none a known magnet or with a U, 83 quadrupole couplings lay typically 10% from the measured ones, but small ones can be far off, and in four salts with nearly degenerate d orbitals Fe's Mössbauer splittings were mostly 1.6 to 3 times too large."}, "notes": ["The gradients are for atoms at rest. Vzz is the tensor's principal value of largest size. A coupling is the size of eQVzz/h, for the isotope's tabulated quadrupole moment Q (Stone, IAEA, INDC(NDS)-0833, 2021). A site's number counts its element's sites in the structure's order.", "Spin–orbit coupling is left out, which can move the gradients at and beside Sn. In our tests it moved some heavy elements' by next to nothing, and Bi's in Bi₂Se₃ by over half.", "The gradients are those of the magnetic state, whose order, uneven filling of the orbitals or slight distortion can give a site a gradient or an asymmetry that the structure's symmetry forbids. Where it makes a site's atoms differ, the largest is given. An NQR line leaves out the hyperfine field of that order, which would split it.", "The remaining notes are on the crystal's structure and ground state.", "r²SCAN can give a metal moments that are too large, or that the real one lacks, and can choose the wrong order."], "caution": "Some of these results are doubtful; see the notes after them.", "values": {"sites": {"V1": {"Vzz_1e21_V_per_m2": 0.07, "asymmetry": 0.0, "isotope": "51V", "quadrupole_coupling_size_MHz": 0.092, "highest_NQR_line_MHz": 0.02}, "V2": {"Vzz_1e21_V_per_m2": 0.13, "asymmetry": 0.0, "isotope": "51V", "quadrupole_coupling_size_MHz": 0.16, "highest_NQR_line_MHz": 0.034}, "Ga": {"Vzz_1e21_V_per_m2": -15.3, "asymmetry": 0.0, "Vzz_axis": "along c", "isotope": "69Ga", "quadrupole_coupling_size_MHz": 63.1, "highest_NQR_line_MHz": 31.6}, "Sn": {"Vzz_1e21_V_per_m2": -27.5, "asymmetry": 0.0}, "N": {"Vzz_1e21_V_per_m2": -0.24, "asymmetry": 0.0, "isotope": "14N", "quadrupole_coupling_size_MHz": 0.121, "highest_NQR_line_MHz": 0.091}}}, "structure": {"cell": {"a": 3.06, "c": 12.647}, "sites": [["V", "2g", 0, 0, 0.3206], ["V", "2h", "1/3", "2/3", 0.1631], ["Ga", "1a", 0, 0, 0], ["Sn", "1d", "1/3", "2/3", 0.5], ["N", "2i", "2/3", "1/3", 0.2433]], "relaxed_in": "r²SCAN", "starting_structure": "a calculated one from the Open Quantum Materials Database"}, "ground_state": {"method": "r²SCAN", "program": "dft", "energy_above_hull_meV_per_atom": 89, "magnetic_order": "antiferromagnetic"}, "notes_on_the_results": {"notes": ["By Löwdin's projections, Ga's p orbital along the axis of Vzz holds 1.08 electrons, and the two across it 0.66 each on average. These counts move charge from anions to cations, so they compare only between sites with like neighbours, and to about 0.03 electron. In our tests such counts followed large changes of a gradient, but not always those of about 10%.", "At V1, V2, Sn and N, a coarser mesh of k-points may change the gradient by up to a quarter, or by 0.04 × 10²¹ V/m² where it is small."]}, "run_times": {"this_property": ["r²SCAN single point with electric field gradients, 2 runs (16 atoms, spin-polarised): 46 s (1,323 k-points) and 52 s (512 k-points) on 16 vCPUs (AMD EPYC).", "r²SCAN single point (16 atoms, 512 k-points, spin-polarised): 48 s on 16 vCPUs (AMD EPYC).", "Together these used 39 vCPU-minutes."]}}